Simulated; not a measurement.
{"formula": "K2PtBr4", "space_group": "P4/mmm", "property": "Seebeck coefficient against doping and temperature", "of": {"carriers": "electrons"}, "method": {"name": "Boltzmann equation at a constant relaxation time, on r²SCAN's bands with spin–orbit coupling and without rVV10", "program": "The DFT code and BoltzTraP2 26.3.1", "known_error": "In our only tests with gaps over 1 eV in r²SCAN, on three oxides and TiCoSb, whose gaps reach 2.2 eV, it fell short of all 14 measured coefficients, typically by a third."}, "notes": ["BoltzTraP2 interpolated the bands from 107 k-points that symmetry leaves distinct, and misses further points near the edges by about 1 meV.", "Each mass is that of one parabolic band with as many electrons and the same conductivity or Seebeck coefficient.", "While one sign of carrier conducts, the coefficient depends on how the relaxation time changes with energy, and not on its length. The second set of values has scattering in proportion to the density of states, which in doped crystals missed measurements by more, nearly always falling short, and sometimes had the wrong sign.", "The highest power factor is sought among the dopings of 10¹⁷ to 10²¹ per cm³ that give the coefficient the carriers' own sign, and leave the Fermi level within 0.5 eV of the gap.", "Doping only moves the Fermi level in the static crystal's bands, which is crude at 10²¹ per cm³. Phonon drag and polarons are left out, and whether the crystal can be so doped or so heated isn't calculated.", "The remaining notes are on the crystal's structure and ground state.", "In our tests on compounds of Rh, Ir, Pd, Pt or Au with oxygen or a halogen, the gap in r²SCAN+rVV10 was typically 30 to 50% narrower than HSE06's, which may itself be too wide.", "With spin–orbit coupling a gap in r²SCAN+rVV10 is usually too narrow, so it needn't be nearer the real one than the gap without."], "caution": "Some of these results are doubtful; see the notes after them.", "values": {"net_doping_per_cm3": [1e+18, 1e+19, 1e+20, 1e+21], "seebeck_coefficient_microvolt_per_K": {"300 K": [-507, -312, -137, -37], "600 K": [-604, -407, -218, -68], "900 K": [-657, -460, -266, -92]}, "seebeck_coefficient_with_scattering_by_density_of_states_microvolt_per_K": {"300 K": [-452, -258, -92, -27], "600 K": [-544, -347, -162, -45], "900 K": [-600, -402, -211, -61]}, "seebeck_coefficient_by_axis_microvolt_per_K": {"a": {"300 K": [-508, -312, -137, -37], "600 K": [-606, -408, -219, -69], "900 K": [-659, -461, -267, -93]}, "c": {"300 K": [-495, -299, -120, 2], "600 K": [-569, -371, -178, -11], "900 K": [-596, -409, -212, -30]}}, "conductivity_over_relaxation_time_1e18_per_ohm_m_s": {"300 K": [0.037, 0.37, 3.6, 30], "600 K": [0.035, 0.35, 3.4, 29], "900 K": [0.033, 0.32, 3.2, 27]}, "conductivity_over_relaxation_time_by_axis_1e18_per_ohm_m_s": {"a": {"300 K": [0.053, 0.53, 5.2, 44], "600 K": [0.05, 0.5, 4.9, 43], "900 K": [0.047, 0.47, 4.6, 40]}, "c": {"300 K": [0.0052, 0.051, 0.47, 1.5], "600 K": [0.0041, 0.04, 0.37, 1.5], "900 K": [0.0031, 0.031, 0.28, 1.3]}}, "undoped_seebeck_coefficient_microvolt_per_K": {"900 K": -732}, "undoped_seebeck_coefficient_with_scattering_by_density_of_states_microvolt_per_K": {"900 K": -836}, "undoped_seebeck_coefficient_by_axis_microvolt_per_K": {"a": {"900 K": -883}, "c": {"900 K": 542}}, "undoped_conductivity_over_relaxation_time_1e18_per_ohm_m_s": {"900 K": 0.0017}, "undoped_conductivity_over_relaxation_time_by_axis_1e18_per_ohm_m_s": {"a": {"900 K": 0.0022}, "c": {"900 K": 0.00053}}, "undoped_carriers_of_each_sign_per_cm3": {"900 K": 4.6e+16}, "fermi_level_above_the_conduction_band_bottom_eV": {"300 K": [-0.09, -0.02, 0.06, 0.27], "600 K": [-0.23, -0.11, 0.02, 0.27], "900 K": [-0.4, -0.22, -0.03, 0.25]}, "conductivity_mass_in_electron_masses": {"300 K": [0.76, 0.76, 0.78, 0.94], "600 K": [0.81, 0.81, 0.82, 0.98], "900 K": [0.87, 0.87, 0.88, 1.0]}, "seebeck_mass_in_electron_masses": {"300 K": [1.1, 1.1, 1.2, 1.2], "600 K": [1.2, 1.2, 1.2, 1.2], "900 K": [1.2, 1.2, 1.2, 1.1]}, "highest_power_factor_over_relaxation_time_1e10_W_per_m_K2_s": {"300 K": 6.8, "600 K": 19, "900 K": 30}, "doping_at_that_power_factor_per_cm3": {"300 K": 1e+20, "600 K": 3e+20, "900 K": 4e+20}, "seebeck_coefficient_at_that_power_factor_microvolt_per_K": {"300 K": -123, "600 K": -136, "900 K": -158}, "gap_of_these_bands_eV": 1.44}, "structure": {"cell": {"a": 7.329, "c": 4.235}, "sites": [["K", "2e", 0, 0.5, 0.5], ["Pt", "1a", 0, 0, 0], ["Br", "4j", 0.2364, 0.2364, 0]], "relaxed_in": "r²SCAN+rVV10", "starting_structure": "a calculated one from the Materials Project"}, "ground_state": {"method": "r²SCAN+rVV10", "program": "dft", "energy_above_hull_meV_per_atom": 36, "magnetic_order": "none"}, "notes_on_the_results": {"notes": ["The bands have a gap of 1.44 eV, against a gap of 1.68 eV without spin–orbit coupling.", "Within 0.3 eV of their bottom, the conduction bands have minima at M (one valley). Valleys with a barrier of under 15 meV between them count as one.", "The undoped values hang on the gap, and the coefficient above all on the assumption that electrons and holes have the same relaxation time. At 900 K they hold only for a perfect crystal, since a real one's defects can outnumber so few carriers. At 300 and 600 K the gap is too wide for the sums to give them.", "The values without an axis are for grains of all orientations side by side. It can conduct under 5% as well along c as it does at best, so the coefficient there is of little use, and a few carriers of the other sign can set it."]}, "run_times": {"this_property": ["r²SCAN single point, 2 runs (7 atoms): 7 s (48 k-points) and 10 s (160 k-points) on 4 vCPUs (AMD EPYC).", "r²SCAN single point with band energies, 2 runs (7 atoms, 48 k-points): 9 s (bands at 14 k-points) and 11 s (bands at 46 k-points) on 4 vCPUs (AMD EPYC).", "r²SCAN+SOC single point with band energies, 3 runs (7 atoms, 48 k-points): from 9 s (bands at 27 k-points) to 26 s (bands at 77 k-points) on 16 vCPUs (Intel Xeon), summing to 46 s.", "BoltzTraP2, band interpolation and Boltzmann transport (7 atoms, 5 bands, 107 irreducible k-points): 4 s on 4 vCPUs (AMD EPYC).", "BoltzTraP2, band interpolation and search for valleys (7 atoms, 5 bands, 107 irreducible k-points): 2 s on 4 vCPUs (AMD EPYC).", "Together these used 15 vCPU-minutes."]}}